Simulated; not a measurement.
{"material": "amorphous B₆₅N₃₅ at 2.160 g/cm³", "family": "covalent amorphous films", "design": {"base": "B", "second": "N", "second_percent": 35, "third": null, "third_percent": 0, "fourth": null, "fourth_percent": 0, "packing": 67}, "nominal_atomic_percent": {"B": 65.0, "N": 35.0}, "method": "One cell of this glass, which learned potentials quenched from the melt and DFT then relaxed. One cell's values scatter about the glass's. Springs hindered gas molecules from forming while it was hot, and where there is Si they also hinder any O from bonding to C or H. The density is an input. So fast a quench leaves far more dangling bonds than a real film has, and the composition may really crystallise or unmix. VASP then calculated the cells in r²SCAN+rVV10 at one k-point, without spin. A cell counts as relaxed if no force is over 0.15 eV/Å. A learned potential proposes how the ions follow a strain or a field, and directions in which it slides are pinned. That can leave one cell's modulus a fifth too high. The moduli are Voigt's averages, an upper bound. Neighbours are counted within 0.4 Å of the sum of their covalent radii but not across four-membered rings, and their means are over the atoms other than hydrogen. The mean bond length averages each kind of bond's median, and leaves out bonds to hydrogen. The formation energy is from the elements' crystals and molecules, whose runs had their own cutoff and k-meshes, with no correction. The electrons' responses are plain r²SCAN's. The spectrum is of independent electrons on a finer mesh, with the empty bands raised by HSE06's shift. The index is at 633 nm, from ε∞ in a finite field, with that spectrum's dispersion. A defect's absorption can pull a cell's index below √ε∞.", "check_against_measurements": {"summary": "Against measurements on deposited films, at their measured densities, this method's mean error, and its root-mean-square error in a change, were: Young's modulus 15% high and 31% (9 cases, and 4 with no value); index 31% high and 76% (10 cases, and 7 with no value); dielectric constant κ 4% low and 23% (13 cases, and 1 with no value). Over amorphous materials of all sorts, they were 1% high and 2% for 50 bond lengths, and 1% high and 13% for 53 coordination numbers. The index did no better than predicting no change. No formation energy or thermal conductivity was compared.", "properties": {"Young's modulus": {"bar": "missed, with an error in a change of 31%, against a bar of 22% and 143% for predicting no change", "least_change_taken_as_resolved": "37%"}, "dielectric constant κ": {"bar": "missed, with an error in a change of 23%, against a bar of 15% and 40% for predicting no change", "least_change_taken_as_resolved": "27%"}, "mean bond length": {"bar": "missed, with an error in a change of 2.7% among films, against a bar of 2% and 22% for predicting no change", "least_change_taken_as_resolved": "4%"}, "mean coordination number": {"bar": "missed, with an error in a change of 13% (15% among films), against a bar of 10% and 69% for predicting no change", "least_change_taken_as_resolved": "17%"}}, "failed": {"refractive index": "an error in a change of 76%, against a bar of 3.5% and 18% for predicting no change"}}, "atoms_in_the_cell": {"B": 65, "N": 35}, "density_g_per_cm3": 2.16, "youngs_modulus_gpa": 197.886, "mean_coordination": 3.84, "mean_bond_length_angstrom": 1.596, "formation_energy_ev_per_atom": -0.504, "pressure_gpa": 1.444, "bulk_modulus_gpa": 114.084, "shear_modulus_gpa": 81.71, "failures": [], "structure_from_the_learned_potential": {"cubic_cell_side_angstrom": 9.716, "positions_angstrom": {"B": [[3.74, 3.096, 6.006], [7.502, 2.424, 3.699], [2.108, 1.366, 8.431], [6.641, 6.016, 6.439], [3.251, 6.917, 8.119], [6.898, 9.121, 6.234], [0.33, 7.132, 2.885], [4.173, 4.905, 4.619], [3.786, 4.326, 7.837], [5.412, 2.748, 5.186], [3.466, 5.74, 0.447], [2.337, 5.732, 2.356], [8.831, 0.243, 8.146], [3.725, 7.445, 5.771], [3.725, 0.102, 2.322], [9.415, 8.486, 8.722], [6.15, 8.706, 2.049], [6.966, 3.276, 7.746], [7.654, 0.454, 2.485], [0.079, 2.488, 2.365], [4.267, 5.896, 6.037], [8.274, 5.925, 7.173], [6.51, 1.69, 8.459], [2.838, 5.92, 5.189], [9.611, 2.033, 4.815], [2.236, 1.71, 1.174], [1.981, 1.408, 3.575], [6.123, 6.865, 3.67], [5.693, 5.878, 5.029], [3.808, 0.085, 9.686], [5.956, 7.595, 9.203], [4.289, 7.555, 3.358], [7.73, 7.457, 6.372], [3.203, 9.345, 7.228], [9.46, 8.924, 1.313], [9.105, 4.647, 6.326], [8.083, 8.742, 3.372], [1.829, 1.124, 6.026], [5.21, 2.443, 7.853], [7.497, 4.492, 6.737], [4.728, 4.784, 1.889], [6.89, 5.091, 8.206], [7.482, 8.778, 8.963], [3.224, 6.12, 3.656], [8.115, 8.931, 5.203], [5.617, 6.37, 7.86], [5.079, 3.972, 0.141], [7.667, 2.925, 6.112], [6.261, 2.28, 1.48], [1.433, 7.228, 0.564], [1.597, 4.292, 6.624], [7.047, 9.678, 0.713], [7.073, 0.279, 7.67], [8.821, 7.566, 4.882], [0.077, 2.344, 7.29], [8.595, 7.369, 7.916], [0.341, 2.321, 9.675], [0.274, 5.604, 5.247], [3.473, 9.55, 4.734], [4.914, 5.822, 3.341], [8.34, 1.678, 0.405], [6.144, 5.975, 9.435], [6.63, 8.197, 7.61], [8.388, 0.424, 6.453], [4.842, 8.523, 0.439]], "N": [[6.838, 7.843, 2.994], [2.858, 3.698, 6.945], [6.814, 2.759, 4.901], [9.659, 6.662, 4.26], [1.306, 1.506, 7.272], [9.116, 1.652, 8.746], [4.143, 5.779, 7.587], [4.494, 3.433, 8.684], [4.861, 2.335, 6.473], [4.101, 8.29, 4.647], [3.134, 0.528, 3.539], [1.234, 1.564, 4.798], [3.311, 7.938, 7.118], [0.55, 8.347, 0.243], [4.923, 5.432, 0.434], [1.251, 6.588, 1.884], [9.332, 8.31, 2.574], [4.182, 3.405, 4.649], [2.99, 0.31, 5.981], [3.357, 0.795, 1.15], [3.167, 0.384, 8.452], [3.129, 4.89, 1.533], [6.771, 1.518, 0.269], [8.987, 2.487, 3.612], [5.474, 3.458, 1.392], [8.823, 1.927, 6.126], [1.59, 5.394, 5.708], [0.35, 3.798, 7.061], [6.845, 1.701, 2.646], [9.238, 2.737, 1.057], [2.64, 6.733, 9.451], [8.51, 0.363, 1.241], [1.473, 2.002, 2.384], [1.736, 2.099, 9.616], [4.608, 8.568, 2.125]]}}, "structure_relaxed_by_dft": {"cubic_cell_side_angstrom": 9.716, "positions_angstrom": {"B": [[3.703, 3.045, 6.177], [7.33, 2.316, 3.705], [2.005, 1.413, 8.477], [6.605, 6.451, 6.241], [3.408, 6.954, 8.135], [7.036, 9.158, 6.128], [0.45, 7.147, 2.816], [4.225, 4.861, 4.661], [4.136, 4.466, 7.736], [5.245, 2.627, 5.199], [3.547, 5.667, 0.376], [2.437, 5.701, 2.32], [8.696, 0.22, 8.178], [3.969, 7.573, 5.896], [3.622, 0.096, 2.431], [9.358, 8.349, 8.632], [6.192, 8.617, 2.287], [6.801, 3.88, 7.628], [7.465, 0.314, 2.468], [9.658, 2.417, 2.426], [4.445, 5.94, 6.025], [8.351, 6.081, 6.691], [6.086, 1.136, 8.623], [2.949, 5.975, 5.219], [9.481, 2.054, 4.837], [2.075, 1.675, 1.224], [1.857, 1.382, 3.636], [6.209, 6.7, 3.773], [5.904, 5.562, 5.026], [3.604, 9.708, 0.065], [6.236, 7.901, 0.206], [4.299, 7.498, 3.474], [7.912, 7.633, 6.16], [3.137, 9.374, 7.298], [9.405, 8.835, 1.221], [9.102, 4.728, 6.042], [8.141, 8.677, 3.366], [1.709, 1.128, 6.06], [5.49, 2.318, 7.722], [7.28, 4.795, 6.193], [4.792, 4.717, 1.812], [7.244, 5.502, 8.022], [7.556, 8.596, 8.798], [3.249, 6.13, 3.653], [8.315, 9.075, 5.163], [5.791, 6.555, 7.863], [5.358, 4.004, 9.698], [7.476, 3.017, 6.129], [6.002, 2.036, 1.427], [1.491, 7.2, 0.497], [1.698, 4.474, 6.785], [6.891, 9.465, 0.757], [6.901, 0.039, 7.665], [9.041, 7.679, 4.825], [0.154, 2.564, 7.078], [8.375, 7.224, 7.929], [0.173, 2.315, 9.661], [0.436, 5.684, 5.19], [3.394, 9.522, 4.823], [4.968, 5.703, 3.307], [8.456, 1.512, 0.53], [6.12, 6.342, 9.496], [6.765, 8.022, 7.419], [8.437, 0.528, 6.475], [4.728, 8.534, 0.721]], "N": [[6.912, 7.715, 3.145], [2.978, 3.825, 7.199], [6.659, 2.632, 4.912], [0.174, 6.768, 4.221], [1.251, 1.631, 7.293], [8.886, 1.526, 8.888], [4.366, 5.896, 7.593], [5.296, 3.691, 8.254], [4.771, 2.128, 6.478], [4.253, 8.374, 4.767], [3.016, 0.497, 3.634], [1.115, 1.592, 4.842], [3.515, 8.015, 7.201], [0.513, 8.271, 0.131], [5.064, 5.427, 0.337], [1.361, 6.589, 1.819], [9.343, 8.261, 2.488], [4.033, 3.382, 4.773], [2.78, 0.219, 6.04], [3.178, 0.72, 1.234], [3.021, 0.375, 8.525], [3.218, 4.854, 1.467], [6.15, 1.011, 0.34], [8.82, 2.395, 3.628], [5.417, 3.347, 1.208], [8.736, 2.048, 6.185], [1.725, 5.588, 5.877], [0.348, 3.959, 6.988], [6.689, 1.596, 2.609], [9.09, 2.671, 1.117], [2.746, 6.717, 9.414], [8.327, 0.212, 1.186], [1.334, 1.956, 2.438], [1.579, 2.097, 9.663], [4.597, 8.609, 2.27]]}}, "run_times": ["melt and quenches on learned NEPs in LAMMPS, and an anneal on PET-MAD-S 1.6, 6 runs (100 atoms): 5,308 to 5,864 s each on 4 vCPUs (AMD EPYC).", "r²SCAN+rVV10 relaxation in VASP, 6 runs (100 atoms): 363 to 1,090 s each on 16 vCPUs (AMD EPYC, Intel Xeon).", "r²SCAN response to a field in VASP, 3 runs (100 atoms): 534 to 1,160 s each on 16 vCPUs (AMD EPYC, Intel Xeon).", "r²SCAN+rVV10 force constants in VASP, 3 runs (100 atoms): 523 to 640 s each on 16 vCPUs (AMD EPYC, Intel Xeon).", "r²SCAN+rVV10 elastic constants in VASP, 5 runs (100 atoms): 536 to 1,099 s each on 16 vCPUs (AMD EPYC, Intel Xeon).", "HSE06 levels in VASP, 4 runs (100 atoms): 38 to 83 s each on 16 vCPUs (AMD EPYC, Intel Xeon).", "r²SCAN optical spectrum in VASP, 4 runs (100 atoms): 157 to 390 s each on 16 vCPUs (AMD EPYC, Intel Xeon).", "r²SCAN+rVV10 elastic constants in VASP, with no result: 197 s on 16 vCPUs (Intel Xeon).", "r²SCAN response to a field in VASP, with no result: 4,477 s on 16 vCPUs (AMD EPYC)."]}